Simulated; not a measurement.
{"formula": "Sc4Rh2CuGa", "space_group": "R-3m", "property": "plasma frequency and Fermi velocity", "method": {"name": "r²SCAN", "program": "The DFT code and BoltzTraP2 26.3.1", "known_error": "In our tests on 28 metals, its plasma frequencies missed the measured ones by 13% in the median and were mostly too high, most of all in the magnets Fe and FeSn, at 1.7 and 2.6 times the measured."}, "notes": ["BoltzTraP2 interpolated the bands from 1030 irreducible k-points. The sums over the Fermi surface are at 300 K, without spin–orbit coupling. The plasma frequency is Drude's, unscreened. All electrons are taken to have one mean free path λ, which isn't calculated. Correlations that make electrons heavier are left out."], "values": {"plasma_frequency_eV": 4.34, "rms_fermi_velocity_1e5_m_per_s": 5.0, "resistivity_times_mean_free_path_1e-16_ohm_m2": 13.8, "lowest_plasma_frequency_eV": 4.29, "highest_plasma_frequency_eV": 4.37, "resistivity_times_mean_free_path_along_best_axis_1e-16_ohm_m2": 13.6, "resistivity_times_mean_free_path_along_worst_axis_1e-16_ohm_m2": 14.1}, "structure": {"cell": {"a": 4.598, "c": 22.569}, "sites": [["Sc", "6c", 0, 0, 0.1223], ["Sc", "6c", 0, 0, 0.3727], ["Rh", "6c", 0, 0, 0.2496], ["Cu", "3a", 0, 0, 0], ["Ga", "3b", 0, 0, 0.5]], "relaxed_in": "r²SCAN", "starting_structure": "a calculated one from the Alexandria database"}, "ground_state": {"method": "r²SCAN", "program": "dft", "energy_above_hull_meV_per_atom": 46, "magnetic_order": "none"}, "notes_on_the_results": {"notes": ["The plasma frequency is 4.37 eV in the ab plane and 4.29 along c, with a root mean square of 4.34. On their own k-mesh, these sums have 0.50 states per eV and atom at the Fermi level.", "The resistivity times λ is 13.6 × 10⁻¹⁶ Ω m² in the ab plane and 14.1 along c, with a harmonic mean of 13.8."]}, "run_times": {"this_property": ["r²SCAN single point with band energies, 2 runs (8 atoms, 392 k-points): 13 s (bands at 58 k-points) and 18 s (bands at 144 k-points) on 4 vCPUs (AMD EPYC).", "r²SCAN single point with band energies, 5 runs (8 atoms, 392 k-points): from 13 s to 20 s (both of those: bands at 320 k-points) on 16 vCPUs, summing to 83 s.", "BoltzTraP2, band interpolation and Boltzmann transport, 4 runs (8 atoms, 5 bands): from 3 s (58 irreducible k-points) to 9 s (1,030 irreducible k-points) on 4 vCPUs (AMD EPYC), summing to 21 s.", "Together these used 26 vCPU-minutes."]}}